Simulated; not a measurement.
{"formula": "Sn2P2Se6", "space_group": "P2_1/c", "property": "the band gap in LAK, TASK, mTASK or HLE17, semilocal stand-ins for a hybrid", "method": {"name": "a meta-GGA made for gaps, starting from the crystal as relaxed in r²SCAN+rVV10", "program": "VASP 6.6.1", "settings": {"functional": "HLE17"}, "run_in": "HLE17", "in_general": "Each meta-GGA is self-consistent on the ground state's structure and magnetic order, without spin–orbit coupling. Against measured gaps, our mean signed errors for s–p semiconductors and for insulators over 4.5 eV were: TASK +0.1 and −0.5 eV, mTASK +0.4 and +0.5, LAK −0.2 and −2.4, HLE17 −0.3 and −1.7, and r²SCAN −0.6 and −2.5. All were low for oxides with empty d shells, and TASK averaged −0.7 in oxides and fluorides. VASP gives the levels, and our own scripts find the band edges. Any check in GPAW calls Libxc through a wrapper of our own for LAK and HLE17, and makes some of its PAW files afresh.", "caveats": ["HLE17's authors scaled its exchange and correlation empirically, partly to match semiconductors' measured band gaps, and this crystal may have been among those used."]}, "values": {"band_gap_in_HLE17_in_eV": 1.72, "excess_of_the_least_direct_gap_over_the_band_gap_in_HLE17_in_eV": 0.12}, "structure": {"cell": {"a": 6.852, "b": 7.673, "c": 11.909, "beta": 124.36}, "sites": [["Sn", "4e", 0.2482, 0.128, 0.2891], ["P", "4e", 0.1224, 0.6062, 0.0673], ["Se", "4e", 0.1048, 0.1881, 0.9412], ["Se", "4e", 0.2912, 0.6985, 0.9646], ["Se", "4e", 0.3783, 0.0065, 0.7669]], "relaxed_in": "r²SCAN+rVV10", "starting_structure": "a measured one from the Crystallography Open Database"}, "notes_on_the_results": {"notes": ["Band gap in HLE17, by VASP, on the structure that r²SCAN+rVV10 gave: 1.72 eV, indirect, from a point near k = (0, 0.3, 0) to a point near k = (0.5, 0.2, 0). The least direct gap is 1.84 eV, at a point near k = (0.44, 0, −0.76). Here k is in the reciprocal axes of the conventional cell.", "Band gap in r²SCAN+rVV10 itself, by our DFT code in the ground state: 1.36 eV, indirect, from a point near k = (0, 0.3, 0) to a point near k = (0.42, 0.03, −0.76)."]}, "run_times": {"this_calculation": ["VASP, HLE17 ground state and band-edge search (20 atoms, 24 k-points): 21 min on 16 vCPUs (AMD EPYC)."]}}